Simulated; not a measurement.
{"formula": "Sc12Ni5In", "space_group": "Immm", "property": "optical response and colour of a metal", "method": {"name": "r²SCAN", "program": "dft", "known_error": "In our tests on 21 metals, its reflectance near 633 nm missed the measured one by 4 percentage points in the median, but by 19 to 28 in copper, TiN and AuAl₂, and in an earlier test by 38 in VN."}, "notes": ["The spectrum is that of independent particles, without local fields or spin–orbit coupling. The free electrons' damping isn't calculated, but taken as 0.1 eV. The transitions between bands are smeared by 0.1 eV, and their lifetimes, which would smooth peaks and dips, are left out.", "A reflectance is a flat surface's at normal incidence, and the colour is that of its mirror reflection in daylight. They and ε are means over polarisations. The film is free-standing and has that mean ε, and the sunlight is AM1.5G. The sphere is far smaller than the wavelength, and a value for a range is a mean over photon energy.", "The lowest plasmon is taken as the first energy at which ε₁ rises through zero with an ε₂ under 2, or under 5 if that zero is sharp. The strongest peak of energy loss can lie far higher. Over 8 eV ε₁ often grazes zero, so the plasmon can be many eV wide, and another zero could have counted. Its energy hasn't been tested against measurement."], "structure": {"cell": {"a": 8.739, "b": 8.793, "c": 9.226}, "sites": [["Sc", "8l", 0, 0.1953, 0.2204], ["Sc", "8m", 0.301, 0, 0.3235], ["Sc", "8n", 0.2852, 0.1832, 0], ["Ni", "2a", 0, 0, 0], ["Ni", "4g", 0, 0.356, 0], ["Ni", "4j", 0.5, 0, 0.1263], ["In", "2c", 0.5, 0.5, 0]], "relaxed_in": "r²SCAN", "starting_structure": "a calculated one from the Alexandria database"}, "values": {"unscreened_plasma_energy_of_free_electrons_eV": 1.75, "least_unscreened_plasma_energy_over_polarisations_eV": 1.42, "polarisation_of_plasmon_and_onset": "along b", "lowest_plasmon_eV": 13.19, "interband_onset_eV": null, "reflectance_percent": {"450 nm": 47, "550 nm": 53, "633 nm": 55, "650 nm": 56}, "permittivity_at_633_nm": {"ε1": -2.9, "ε2": 18}, "interband_ε2": {"0.5 eV": 52, "0.75 eV": 40, "1 eV": 42, "1.25 eV": 32, "1.5 eV": 26, "2 eV": 17, "3 eV": 12, "5 eV": 5.9}, "plasmonic_quality_−ε1/ε2_at_633_nm": 0.16, "colour_CIELAB": {"L*": 78, "a*": -1, "b*": 5, "C*": 5}, "sunlight_absorbed_by_an_opaque_piece_percent": 43, "daylight_through_a_10_nm_film_percent": 28, "width_of_hyperbolic_range_eV": 0.0, "absorption_of_a_small_sphere_in_water_um2_per_um3": {"400 to 700 nm": 18, "700 to 1350 nm": 5.1}, "mean_interband_ε2_from_800_to_2500_nm": 37}, "ground_state": {"method": "r²SCAN", "program": "dft", "energy_above_hull_meV_per_atom": 0, "magnetic_order": "none"}, "notes_on_the_results": {"notes": ["The free electrons' plasma energy is 1.75 eV (1.7 along a, 2.1 along b and 1.4 along c). The plasmon is given for light polarised along b, where the crystal conducts best. That polarisation's ε₁ first rises through zero at 0.67 eV, but with an ε₂ of 34 that is too damped to count as a plasmon. The lowest zero that is sharp, or has little loss, is the plasmon at 13.19 eV.", "For light polarised along b, the ε₂ of the transitions between bands is already over 1 at 0.3 eV, the lowest energy that is looked at, so no onset is given. A clear window, in which it stays under 1 just above the plasmon, is looked for only where the plasmon lies under 5 eV.", "At 633 nm, by axis, ε is −3.5 + 15i along a, 1.8 + 17i along b and −6.9 + 20i along c. Depending on the polarisation, it reflects 54% along a, 50% along b and 61% along c, a contrast of 12 points by the unrounded values.", "The absorption of a small sphere of it in water has no strong, clear peak between 0.5 and 5 eV, but rises to 81 μm² per μm³ by 5 eV. The sphere's plasmon needs ε₁ near −3.5 and a small ε₂.", "From 1.62 eV to 2.29 eV, ε₁ is negative for one polarisation and positive for another, and that is the widest of several such stretches. But to count as hyperbolic it has to be larger in size than ε₂ in both, and no such range is 0.05 eV wide. Within that stretch it comes nearest at 2.08 eV, where ε is −1.9 + 14i along a, 2.0 + 17i along b and −6.3 + 19i along c."]}, "run_times": {"this_property": ["r²SCAN single point with independent-particle optics (18 atoms, 192 k-points, 48-point k-mesh for the optics, 306 bands, k·p interpolation between the k-points): 59 s on 16 vCPUs (AMD EPYC)."]}}